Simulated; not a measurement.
{"series": "AlN with n Ca on cation sites and n Ti on cation sites, in a cell of 48 formula units, as a film at -1% strain", "what_changes": "the number n", "about": "These values are gathered from the members' own records, and the series may have further members that aren't given here. A pair of members is compared in the methods that have both. The methods disagree on it if two put it in opposite orders, each by more than any stated margin, and it's otherwise too close to tell if one is within that margin. Signs are counted likewise. A percentage is null where the mean size is within the margin. Agreement between methods doesn't show that they're right.", "quantities": [{"quantity": "the wurtzite phase's gap, in eV", "methods_and_checks": ["DFT, from structures that the learned potential PET-MAD proposed. Each semilocal functional has its own relaxations, and any other method is a single point on those of r²SCAN+rVV10. A film is a bulk cell, strained from its own composition's stress-free wurtzite phase. The gap counts a defect's level. The nearest checks against measurements follow. The HSE06 gap, against AlScN, AlBN, AlYN and ZnMgO films: 12% off on 13 values (mark 10%); the changes are 39% off; 7 of 8 go the right way. This missed our marks."], "members": [{"member": "n = 0 (Al48N48)", "r²SCAN+rVV10": 5.11, "r²SCAN": 5.12, "PBEsol": 4.32, "LDA": 4.63, "HSE06": 5.85, "G₀W₀@r²SCAN": 6.65}, {"member": "n = 4 (Al40Ca4Ti4N48)", "r²SCAN+rVV10": 1.99, "r²SCAN": 1.99, "PBEsol": 1.72, "LDA": 1.71, "HSE06": 2.95}, {"member": "n = 8 (Al32Ca8Ti8N48)", "r²SCAN+rVV10": 1.61, "r²SCAN": 1.61, "PBEsol": 1.36, "LDA": 1.34, "HSE06": 2.48}], "agreement": {"margin": 0.03, "all methods": {"on_each_member's_sign": {"agree": 3, "disagree": 0}, "on_each_pair's_order": {"agree": 3, "disagree": 0}}, "r²SCAN against r²SCAN+rVV10": {"on_each_member's_sign": {"agree": 3, "disagree": 0}, "on_each_pair's_order": {"agree": 3, "disagree": 0}, "mean_difference": 0.00333, "mean_absolute_difference_as_percent_of_the_mean_size": 0.1, "mean_absolute_difference_in_changes_between_members_as_percent_of_their_mean_size": 0.3}, "PBEsol against r²SCAN+rVV10": {"on_each_member's_sign": {"agree": 3, "disagree": 0}, "on_each_pair's_order": {"agree": 3, "disagree": 0}, "mean_difference": -0.437, "mean_absolute_difference_as_percent_of_the_mean_size": 15.0, "mean_absolute_difference_in_changes_between_members_as_percent_of_their_mean_size": 15.4}, "LDA against r²SCAN+rVV10": {"on_each_member's_sign": {"agree": 3, "disagree": 0}, "on_each_pair's_order": {"agree": 3, "disagree": 0}, "mean_difference": -0.343, "mean_absolute_difference_as_percent_of_the_mean_size": 11.8, "mean_absolute_difference_in_changes_between_members_as_percent_of_their_mean_size": 6.0}, "HSE06 against r²SCAN+rVV10": {"on_each_member's_sign": {"agree": 3, "disagree": 0}, "on_each_pair's_order": {"agree": 3, "disagree": 0}, "mean_difference": 0.857, "mean_absolute_difference_as_percent_of_the_mean_size": 29.5, "mean_absolute_difference_in_changes_between_members_as_percent_of_their_mean_size": 6.3}}}, {"quantity": "the barrier to uniform reversal by the layered hexagonal structure, in meV per formula unit", "methods_and_checks": ["DFT, from structures that the learned potential PET-MAD proposed. Each semilocal functional has its own relaxations, and any other method is a single point on those of r²SCAN+rVV10. A film is a bulk cell, strained from its own composition's stress-free wurtzite phase. A barrier is its top over the starting state, so it leaves out the larger climb from any lower structure on the way. Barriers have no measured values. The nearest checks against measurements follow, for r²SCAN+rVV10. The steepest slope of a uniform reversal's energy against its polarisation, in stress-free cells, against alloy films' coercive fields: 4.0 times as large on 9 values (mark 50%). This missed our marks. In clamped AlScN it's 6 times. Films switch by nuclei and moving walls. That slope's relative changes, against those of coercive fields: the changes are 39% off; 12 of 14 go the right way. This met our marks."], "members": [{"member": "n = 0 (Al48N48)", "r²SCAN+rVV10": 519.0, "r²SCAN": 522.8, "PBEsol": 478.8, "LDA": 490.9, "HSE06": 514.1, "RPA@r²SCAN": 517.4}, {"member": "n = 4 (Al40Ca4Ti4N48)", "r²SCAN+rVV10": 442.8, "r²SCAN": 447.6, "PBEsol": 396.2, "LDA": 401.2, "HSE06": 438.9}, {"member": "n = 8 (Al32Ca8Ti8N48)", "r²SCAN+rVV10": 404.0, "r²SCAN": 412.0, "PBEsol": 356.7, "LDA": 355.6, "HSE06": 405.3}], "agreement": {"margin": 2.0, "all methods": {"on_each_member's_sign": {"agree": 3, "disagree": 0}, "on_each_pair's_order": {"agree": 3, "disagree": 0}}, "r²SCAN against r²SCAN+rVV10": {"on_each_member's_sign": {"agree": 3, "disagree": 0}, "on_each_pair's_order": {"agree": 3, "disagree": 0}, "mean_difference": 5.53, "mean_absolute_difference_as_percent_of_the_mean_size": 1.2, "mean_absolute_difference_in_changes_between_members_as_percent_of_their_mean_size": 3.7}, "PBEsol against r²SCAN+rVV10": {"on_each_member's_sign": {"agree": 3, "disagree": 0}, "on_each_pair's_order": {"agree": 3, "disagree": 0}, "mean_difference": -44.7, "mean_absolute_difference_as_percent_of_the_mean_size": 9.8, "mean_absolute_difference_in_changes_between_members_as_percent_of_their_mean_size": 6.2}, "LDA against r²SCAN+rVV10": {"on_each_member's_sign": {"agree": 3, "disagree": 0}, "on_each_pair's_order": {"agree": 3, "disagree": 0}, "mean_difference": -39.4, "mean_absolute_difference_as_percent_of_the_mean_size": 8.6, "mean_absolute_difference_in_changes_between_members_as_percent_of_their_mean_size": 17.7}, "HSE06 against r²SCAN+rVV10": {"on_each_member's_sign": {"agree": 3, "disagree": 0}, "on_each_pair's_order": {"agree": 3, "disagree": 0}, "mean_difference": -2.5, "mean_absolute_difference_as_percent_of_the_mean_size": 0.7, "mean_absolute_difference_in_changes_between_members_as_percent_of_their_mean_size": 5.4}}}, {"quantity": "the barrier on the lowest free path found, in meV per formula unit", "methods_and_checks": ["DFT, from structures that the learned potential PET-MAD proposed. Each semilocal functional has its own relaxations, and any other method is a single point on those of r²SCAN+rVV10. A film is a bulk cell, strained from its own composition's stress-free wurtzite phase. A barrier is its top over the starting state, so it leaves out the larger climb from any lower structure on the way. On a free path the rows of atoms needn't reverse in step, so its barrier depends on the cell's size. The main method is r²SCAN+rVV10. The other methods have only the saddle that is highest in the main one. Barriers have no measured values. The nearest checks against measurements follow, for r²SCAN+rVV10. The steepest slope of a uniform reversal's energy against its polarisation, in stress-free cells, against alloy films' coercive fields: 4.0 times as large on 9 values (mark 50%). This missed our marks. In clamped AlScN it's 6 times. Films switch by nuclei and moving walls. That slope's relative changes, against those of coercive fields: the changes are 39% off; 12 of 14 go the right way. This met our marks."], "members": [{"member": "n = 0 (Al48N48)", "r²SCAN+rVV10": 101.4, "r²SCAN": 97.4, "PBEsol": 99.2, "LDA": 103.2, "HSE06": 98.3}, {"member": "n = 4 (Al40Ca4Ti4N48)", "r²SCAN+rVV10": 85.6, "r²SCAN": 81.6, "PBEsol": 82.7, "LDA": 86.6, "HSE06": 82.3}, {"member": "n = 8 (Al32Ca8Ti8N48)", "r²SCAN+rVV10": 58.3, "r²SCAN": 54.4, "PBEsol": 58.3, "LDA": 60.9, "HSE06": 53.4}], "agreement": {"margin": 2.0, "all methods": {"on_each_member's_sign": {"agree": 3, "disagree": 0}, "on_each_pair's_order": {"agree": 3, "disagree": 0}}, "r²SCAN against r²SCAN+rVV10": {"on_each_member's_sign": {"agree": 3, "disagree": 0}, "on_each_pair's_order": {"agree": 3, "disagree": 0}, "mean_difference": -3.97, "mean_absolute_difference_as_percent_of_the_mean_size": 4.9, "mean_absolute_difference_in_changes_between_members_as_percent_of_their_mean_size": 0.2}, "PBEsol against r²SCAN+rVV10": {"on_each_member's_sign": {"agree": 3, "disagree": 0}, "on_each_pair's_order": {"agree": 3, "disagree": 0}, "mean_difference": -1.7, "mean_absolute_difference_as_percent_of_the_mean_size": 2.1, "mean_absolute_difference_in_changes_between_members_as_percent_of_their_mean_size": 6.7}, "LDA against r²SCAN+rVV10": {"on_each_member's_sign": {"agree": 3, "disagree": 0}, "on_each_pair's_order": {"agree": 3, "disagree": 0}, "mean_difference": 1.8, "mean_absolute_difference_as_percent_of_the_mean_size": 2.2, "mean_absolute_difference_in_changes_between_members_as_percent_of_their_mean_size": 3.7}, "HSE06 against r²SCAN+rVV10": {"on_each_member's_sign": {"agree": 3, "disagree": 0}, "on_each_pair's_order": {"agree": 3, "disagree": 0}, "mean_difference": -3.77, "mean_absolute_difference_as_percent_of_the_mean_size": 4.6, "mean_absolute_difference_in_changes_between_members_as_percent_of_their_mean_size": 4.2}}}, {"quantity": "the polarisation that reverses by the layered hexagonal structure, in μC/cm²", "methods_and_checks": ["DFT, from structures that the learned potential PET-MAD proposed. Each semilocal functional has its own relaxations, and any other method is a single point on those of r²SCAN+rVV10. A film is a bulk cell, strained from its own composition's stress-free wurtzite phase. The nearest checks against measurements follow, for r²SCAN+rVV10. The polarisation, against the remanent one of AlScN, AlBN, AlYN, AlGdN, GaScN and ZnMgO films: 7% off on 15 values (mark 10%); the changes are 37% off; 6 of 6 go the right way. This met our marks."], "members": [{"member": "n = 0 (Al48N48)", "r²SCAN+rVV10": 139.8, "r²SCAN": 139.5, "PBEsol": 138.8, "LDA": 141.1}, {"member": "n = 4 (Al40Ca4Ti4N48)", "r²SCAN+rVV10": 131.8, "r²SCAN": 131.6, "PBEsol": 130.8, "LDA": 132.7}, {"member": "n = 8 (Al32Ca8Ti8N48)", "r²SCAN+rVV10": 124.0, "r²SCAN": 123.8, "PBEsol": 123.1, "LDA": 124.7}], "agreement": {"margin": 0.3, "all methods": {"on_each_member's_sign": {"agree": 3, "disagree": 0}, "on_each_pair's_order": {"agree": 3, "disagree": 0}}, "r²SCAN against r²SCAN+rVV10": {"on_each_member's_sign": {"agree": 3, "disagree": 0}, "on_each_pair's_order": {"agree": 3, "disagree": 0}, "mean_difference": -0.233, "mean_absolute_difference_as_percent_of_the_mean_size": 0.2, "mean_absolute_difference_in_changes_between_members_as_percent_of_their_mean_size": 0.6}, "PBEsol against r²SCAN+rVV10": {"on_each_member's_sign": {"agree": 3, "disagree": 0}, "on_each_pair's_order": {"agree": 3, "disagree": 0}, "mean_difference": -0.967, "mean_absolute_difference_as_percent_of_the_mean_size": 0.7, "mean_absolute_difference_in_changes_between_members_as_percent_of_their_mean_size": 0.6}, "LDA against r²SCAN+rVV10": {"on_each_member's_sign": {"agree": 3, "disagree": 0}, "on_each_pair's_order": {"agree": 3, "disagree": 0}, "mean_difference": 0.967, "mean_absolute_difference_as_percent_of_the_mean_size": 0.7, "mean_absolute_difference_in_changes_between_members_as_percent_of_their_mean_size": 3.8}}}]}